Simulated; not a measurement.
{"formula": "C20H22MnN12O4", "space_group": "P-1", "property": "magnetocrystalline anisotropy and orbital moments", "method": {"name": "r²SCAN with spin–orbit coupling, in the projected form, by second variation", "program": "dft", "known_error": "On insulators with first-row d³ or high-spin d⁵ ions in our tests, it missed the measured anisotropy by up to 0.35 meV per magnetic atom. On eight of those in the DFT code, second variation missed by up to 0.13 meV, which was half of that crystal's measured value, and gave the wrong sign for one with a tiny anisotropy. r²SCAN has no unique form for spins that can tilt. On 60 random magnets with small cells, in the DFT code but with older PAW data and coarser k-meshes, the spin–orbit part in its multicollinear form, which we trust less, differed from the projected form's by a median of 21%, and had the other sign for 6. In the projected form, second variation came within 10% of self-consistent runs for 56 of the 58 of those that had both."}, "notes": ["These values belong to the calculated collinear order, which may well not be the real one, and another order would have others.", "The anisotropy is for 0 K, and includes the dipolar energy.", "The remaining notes are on the crystal's structure and ground state.", "Without a U, the gap in r²SCAN+rVV10 of a compound with moments on an open d shell can be several times too narrow.", "r²SCAN+rVV10 can choose the wrong magnetic order, or give one to a crystal that really has none."], "caution": "Some of these results are doubtful; see the notes after them.", "structure": {"cell": {"a": 8.28, "b": 7.986, "c": 8.574, "alpha": 83.49, "beta": 76.9, "gamma": 92.65}, "sites": [["Mn", "1a", 0, 0, 0], ["C", "2i", 0.0056, 0.51, 0.7715], ["C", "2i", 0.0635, 0.3826, 0.8579], ["C", "2i", 0.1989, 0.6806, 0.1084], ["C", "2i", 0.1998, 0.3449, 0.4367], ["C", "2i", 0.2692, 0.4428, 0.2898], ["C", "2i", 0.3014, 0.2603, 0.5215], ["C", "2i", 0.441, 0.4555, 0.2285], ["C", "2i", 0.4236, 0.8216, 0.4472], ["C", "2i", 0.473, 0.2696, 0.461], ["C", "2i", 0.4585, 0.6319, 0.6868], ["O", "2i", 0.037, 0.9591, 0.7496], ["O", "2i", 0.2607, 0.0921, 0.9706], ["N", "2i", 0.0644, 0.7368, 0.0688], ["N", "2i", 0.1626, 0.5309, 0.2067], ["N", "2i", 0.2171, 0.9295, 0.3773], ["N", "2i", 0.2604, 0.8377, 0.4994], ["N", "2i", 0.3472, 0.9678, 0.2573], ["N", "2i", 0.4794, 0.9015, 0.2966], ["H", "2i", 0.0414, -0.0013, 0.3148], ["H", "2i", 0.0656, 0.6249, 0.6998], ["H", "2i", 0.0668, 0.3355, 0.4866], ["H", "2i", 0.1218, 0.9039, 0.6776], ["H", "2i", 0.1875, 0.3667, 0.8737], ["H", "2i", 0.2455, 0.1846, 0.6354], ["H", "2i", 0.321, 0.7455, 0.0752], ["H", "2i", 0.3063, 0.0601, 0.0656], ["H", "2i", 0.3499, 0.0885, 0.8722], ["H", "2i", 0.3256, 0.6243, 0.7361], ["H", "2i", 0.4965, 0.5342, 0.1158]], "relaxed_in": "r²SCAN+rVV10", "starting_structure": "a measured one from the Crystallography Open Database"}, "values": {"anisotropy_constant_MJ_per_m3": 0.0012, "anisotropy_energy_meV_per_magnetic_atom": 0.004, "easy_axis": "[−0.96 0.91 1]", "hard_axis": "[0.56 1 −0.60]", "direction_is_clear_of_the_known_error": false, "spin_magnetisation_T": 0.11}, "ground_state": {"method": "r²SCAN+rVV10", "program": "dft", "energy_above_hull_meV_per_atom": 212, "magnetic_order": "ferromagnetic", "kind_of_order_is_decided_in_this_method": false}, "notes_on_the_results": {"notes": ["Spin–orbit coupling is added to the collinear state by second variation. In r²SCAN the spin moments within atomic spheres are Mn 4.25 μB. Without spin–orbit coupling, and on a rough k-mesh, the gap is about 2.1 eV.", "The easiest direction comes out as [−0.96 0.91 1]. Spins along [1 −0.04 0.86] cost 0.0040 meV per magnetic atom more, and along [0.56 1 −0.60], the hardest, 0.0182. The barrier between the first two is K = 0.0012 MJ/m³. K is less than semilocal functionals usually miss by in an insulator, so which direction is easier isn't settled.", "In meV per magnetic atom, the energy along [1 −0.04 0.86] less that along [−0.96 0.91 1] is made of +0.0063 from spin–orbit coupling in second variation and −0.0023 from the dipolar fields between the atoms (without a sample's shape). Half the change in each element's spin–orbit energy is Mn +0.0049, C +0.0000, O +0.0008, N +0.0008, H +0.0000. That splits what two elements cause together equally between them, and would add up to the first part if second order were exact.", "Orbital moments projected on orthogonalised (Löwdin) atomic orbitals are all under 0.002 μB.", "The anisotropy field 2|K|/M would be 0.0278 T and the hardness 0.36, but no field, magnetic hardness or energy product is given as a value, since K's sign isn't settled.", "The dipolar part is summed over the spin density of the run without spin–orbit coupling. It leaves out each atom's field on itself, taking an atom to be all the points that lie nearest to it. With touching spheres as the atoms, it would be −0.0006 meV per magnetic atom, in place of −0.0023.", "In its projected form, r²SCAN sees the spin density only along the direction that is being tested, so a tilt of the spins away from that direction has no exchange field.", "By the DFT code's own check, second variation's spin–orbit part may be off even in sign, through terms of higher order in the coupling or too coarse a k-mesh.", "The finest k-mesh has 216 points, with a smearing of 0.05 eV. The directions are compared by their free energies at that smearing. The PAW data and the cutoff, of 594 eV, are the defaults of the DFT code.", "The remaining notes are on the crystal's structure and ground state.", "Its volume ends 8% smaller than in the measured structure from which it began. The calculation leaves out thermal and zero-point expansion.", "The magnetic order is undecided, since the lowest states are too close to rank with confidence. The spins lie 8.0 Å or more apart and hardly couple, so they would be paramagnetic at all but the lowest temperatures."]}, "run_times": {"this_property": ["r²SCAN single point (59 atoms, 3×3×3 k-mesh, spin-polarised): 77 s on 8 vCPUs (Intel Xeon).", "NumPy and SciPy, dipolar sum over the spin density: 1.7 min on 8 vCPUs (Intel Xeon).", "r²SCAN single point with force-theorem magnetic anisotropy, continued from the converged state (59 atoms, 3×3×3 k-mesh, 6×6×6 k-mesh for the non-self-consistent bands, spin-polarised): 7.0 min on 8 vCPUs (Intel Xeon).", "Together these used 80 vCPU-minutes."]}}